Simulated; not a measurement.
{"formula": "Tb3AlC", "space_group": "Pm-3m", "property": "plasma frequency and Fermi velocity", "method": {"name": "r²SCAN", "program": "Our DFT code and BoltzTraP2 26.3.1", "known_error": "In our tests on 28 metals, its plasma frequencies missed the measured ones by 13% in the median and were mostly too high, most of all in the magnets Fe and FeSn, at 1.7 and 2.6 times the measured."}, "notes": ["BoltzTraP2 interpolated the bands from 168 irreducible k-points. The sums over the Fermi surface are at 300 K, without spin–orbit coupling. The plasma frequency is Drude's, unscreened. All electrons are taken to have one mean free path λ, which isn't calculated. Correlations that make electrons heavier are left out.", "The remaining notes are on the crystal's structure and ground state.", "Tb is calculated as trivalent, with its 4f electrons held in the core, so their moment and levels are left out. Its PAW file is pslibrary's, regenerated with an added f projector that was set by agreement with VASP."], "caution": "Some of these results are doubtful; see the notes after them.", "values": {"plasma_frequency_eV": 0.77, "rms_fermi_velocity_1e5_m_per_s": 1.93, "resistivity_times_mean_free_path_1e-16_ohm_m2": 194}, "structure": {"cell": {"a": 4.905}, "sites": [["Tb", "3c", 0, 0.5, 0.5], ["Al", "1a", 0, 0, 0], ["C", "1b", 0.5, 0.5, 0.5]], "relaxed_in": "r²SCAN", "starting_structure": "a calculated one from the Materials Project"}, "ground_state": {"method": "r²SCAN", "program": "our DFT code", "energy_above_hull_meV_per_atom": 0, "magnetic_order_without_4f_moments": "none"}, "notes_on_the_results": {"notes": ["On their own k-mesh, these sums have 0.14 states per eV and atom at the Fermi level.", "In this method it has few carriers, whose number rests on a slight overlap of the bands, so these figures are only rough.", "The remaining notes are on the crystal's structure and ground state.", "Learned potentials relaxed some other structures of this formula and put them higher, and DFT didn't calculate them, so one may still be lower.", "The ground state's bands, in r²SCAN, touch or overlap only slightly, and that functional can close a real gap."]}, "run_times": {"this_property": ["Our DFT code, r²SCAN single point with band energies, 5 runs (5 atoms, 500 k-points): from 6 s (bands at 40 k-points) to 10 s (bands at 320 k-points) on 4 vCPUs (AMD EPYC), summing to 41 s.", "BoltzTraP2, band interpolation and Boltzmann transport, 3 runs (5 atoms, 7 bands): from 3 s (85 irreducible k-points) to 4 s (40 irreducible k-points) on 4 vCPUs (AMD EPYC), summing to 10 s.", "Together these used 3.4 vCPU-minutes."]}}